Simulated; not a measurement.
{"series": "Permittivity and gap: perovskite SrSnO₃, as a (110) film under biaxial strain", "what_changes": "the strain", "about": "These values are gathered from the members' own records, and the series may have further members that aren't given here. A pair of members is compared in the methods that have both. The methods disagree on it if two put it in opposite orders, each by more than any stated margin, and it's otherwise too close to tell if one is within that margin. Signs are counted likewise. A percentage is null where the mean size is within the margin. Agreement between methods doesn't show that they're right.", "quantities": [{"quantity": "1000 over the static permittivity normal to the film", "methods_and_checks": ["DFT in VASP at 0 K, in small ordered cells, from structures that the learned potential PET-MAD proposed. Each functional has its own relaxations. A ferroelectric cell's permittivity is that of one frozen domain. So a dopant or strain that makes it more polar can lower it here, and yet raise it at room temperature, by bringing the Curie point nearer. No such permittivity has a check against measurements. Of the checks against measurements that bear on such cells, r²SCAN+rVV10 passed 2 and missed 1, as the members' records say."], "members": [{"member": "−2%", "r²SCAN+rVV10": 62.7, "PBEsol": 61.0, "LDA": 65.0}, {"member": "0%", "note": "Its own record lists a doubt.", "r²SCAN+rVV10": 62.2, "PBEsol": 57.3, "LDA": 61.2}, {"member": "+2%", "r²SCAN+rVV10": 64.7, "PBEsol": 60.6, "LDA": 64.2}], "agreement": {"margin": 0.6, "all methods": {"on_each_member's_sign": {"agree": 3, "disagree": 0}, "on_each_pair's_order": {"agree": 1, "disagree": 1, "too_close_to_tell": 1}}, "PBEsol against r²SCAN+rVV10": {"on_each_member's_sign": {"agree": 3, "disagree": 0}, "on_each_pair's_order": {"agree": 1, "disagree": 0, "too_close_to_tell": 2}, "mean_difference": -3.57, "mean_absolute_difference_as_percent_of_the_mean_size": 5.6, "mean_absolute_difference_in_changes_between_members_as_percent_of_their_mean_size": 128.0}, "LDA against r²SCAN+rVV10": {"on_each_member's_sign": {"agree": 3, "disagree": 0}, "on_each_pair's_order": {"agree": 1, "disagree": 1, "too_close_to_tell": 1}, "mean_difference": 0.267, "mean_absolute_difference_as_percent_of_the_mean_size": 2.0, "mean_absolute_difference_in_changes_between_members_as_percent_of_their_mean_size": 132.0}}}, {"quantity": "1000 over the mean static permittivity", "methods_and_checks": ["DFT in VASP at 0 K, in small ordered cells, from structures that the learned potential PET-MAD proposed. Each functional has its own relaxations. A ferroelectric cell's permittivity is that of one frozen domain. So a dopant or strain that makes it more polar can lower it here, and yet raise it at room temperature, by bringing the Curie point nearer. No such permittivity has a check against measurements. Of the checks against measurements that bear on such cells, r²SCAN+rVV10 passed 2 and missed 1, as the members' records say."], "members": [{"member": "−2%", "r²SCAN+rVV10": 70.2, "PBEsol": 66.0, "LDA": 70.0}, {"member": "0%", "note": "Its own record lists a doubt.", "r²SCAN+rVV10": 62.4, "PBEsol": 58.2, "LDA": 62.1}, {"member": "+2%", "r²SCAN+rVV10": 58.5, "PBEsol": 54.8, "LDA": 58.8}], "agreement": {"margin": 0.6, "all methods": {"on_each_member's_sign": {"agree": 3, "disagree": 0}, "on_each_pair's_order": {"agree": 3, "disagree": 0}}, "PBEsol against r²SCAN+rVV10": {"on_each_member's_sign": {"agree": 3, "disagree": 0}, "on_each_pair's_order": {"agree": 3, "disagree": 0}, "mean_difference": -4.03, "mean_absolute_difference_as_percent_of_the_mean_size": 6.3, "mean_absolute_difference_in_changes_between_members_as_percent_of_their_mean_size": 4.3}, "LDA against r²SCAN+rVV10": {"on_each_member's_sign": {"agree": 3, "disagree": 0}, "on_each_pair's_order": {"agree": 3, "disagree": 0}, "mean_difference": -0.0667, "mean_absolute_difference_as_percent_of_the_mean_size": 0.4, "mean_absolute_difference_in_changes_between_members_as_percent_of_their_mean_size": 5.1}}}, {"quantity": "the permittivity between fields of ±1 MV/cm normal to the film", "methods_and_checks": ["DFT in VASP at 0 K, in small ordered cells, from structures that the learned potential PET-MAD proposed. Each functional has its own relaxations. For such cells it has no check against measurements."], "members": [{"member": "−2%", "r²SCAN+rVV10": 16.0, "PBEsol": 16.3, "LDA": 15.4}, {"member": "0%", "note": "Its own record lists a doubt.", "r²SCAN+rVV10": 16.2, "PBEsol": 17.4, "LDA": 16.3}, {"member": "+2%", "r²SCAN+rVV10": 15.6, "PBEsol": 16.4, "LDA": 15.5}], "agreement": {"margin": 0.5, "all methods": {"on_each_member's_sign": {"agree": 3, "disagree": 0}, "on_each_pair's_order": {"agree": 1, "disagree": 0, "too_close_to_tell": 2}}, "PBEsol against r²SCAN+rVV10": {"on_each_member's_sign": {"agree": 3, "disagree": 0}, "on_each_pair's_order": {"agree": 1, "disagree": 0, "too_close_to_tell": 2}, "mean_difference": 0.767, "mean_absolute_difference_as_percent_of_the_mean_size": 4.8, "mean_absolute_difference_in_changes_between_members_as_percent_of_their_mean_size": null}, "LDA against r²SCAN+rVV10": {"on_each_member's_sign": {"agree": 3, "disagree": 0}, "on_each_pair's_order": {"agree": 1, "disagree": 0, "too_close_to_tell": 2}, "mean_difference": -0.2, "mean_absolute_difference_as_percent_of_the_mean_size": 1.7, "mean_absolute_difference_in_changes_between_members_as_percent_of_their_mean_size": null}}}, {"quantity": "the gap, in eV", "methods_and_checks": ["DFT in VASP at 0 K, in small ordered cells, from structures that the learned potential PET-MAD proposed. Each functional has its own relaxations, but for the hybrids and any G₀W₀, which are on the r²SCAN+rVV10 structures. Of the checks against measurements that bear on such cells, HSE06 passed 1 and missed none, as the members' records say."], "members": [{"member": "−2%", "r²SCAN+rVV10": 2.92, "PBEsol": 2.2, "LDA": 2.46, "HSE06": 3.9, "dielectric-dependent hybrid": 4.45}, {"member": "0%", "note": "Its own record lists a doubt.", "r²SCAN+rVV10": 2.67, "PBEsol": 2.01, "LDA": 2.27, "HSE06": 3.63, "dielectric-dependent hybrid": 4.14}, {"member": "+2%", "r²SCAN+rVV10": 2.42, "PBEsol": 1.81, "LDA": 2.06, "HSE06": 3.36, "dielectric-dependent hybrid": 3.82}], "agreement": {"margin": 0.02, "all methods": {"on_each_member's_sign": {"agree": 3, "disagree": 0}, "on_each_pair's_order": {"agree": 3, "disagree": 0}}, "PBEsol against r²SCAN+rVV10": {"on_each_member's_sign": {"agree": 3, "disagree": 0}, "on_each_pair's_order": {"agree": 3, "disagree": 0}, "mean_difference": -0.663, "mean_absolute_difference_as_percent_of_the_mean_size": 24.8, "mean_absolute_difference_in_changes_between_members_as_percent_of_their_mean_size": 22.0}, "LDA against r²SCAN+rVV10": {"on_each_member's_sign": {"agree": 3, "disagree": 0}, "on_each_pair's_order": {"agree": 3, "disagree": 0}, "mean_difference": -0.407, "mean_absolute_difference_as_percent_of_the_mean_size": 15.2, "mean_absolute_difference_in_changes_between_members_as_percent_of_their_mean_size": 20.0}, "HSE06 against r²SCAN+rVV10": {"on_each_member's_sign": {"agree": 3, "disagree": 0}, "on_each_pair's_order": {"agree": 3, "disagree": 0}, "mean_difference": 0.96, "mean_absolute_difference_as_percent_of_the_mean_size": 36.0, "mean_absolute_difference_in_changes_between_members_as_percent_of_their_mean_size": 8.0}, "dielectric-dependent hybrid against r²SCAN+rVV10": {"on_each_member's_sign": {"agree": 3, "disagree": 0}, "on_each_pair's_order": {"agree": 3, "disagree": 0}, "mean_difference": 1.47, "mean_absolute_difference_as_percent_of_the_mean_size": 54.9, "mean_absolute_difference_in_changes_between_members_as_percent_of_their_mean_size": 26.0}}}]}